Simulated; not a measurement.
{"formula": "CaCu4As2", "space_group": "P4_2/mnm", "property": "Bader charges", "method": {"name": "r²SCAN, with Bader's analysis of the density", "program": "our DFT code", "known_error": "In our tests on over 100 crystals, our DFT code's and VASP's mean charges of an element differed by 0.01 e in the median, and by about 0.3 e at most, in perchlorates, where our DFT code's match a calculation with all the electrons."}, "notes": ["A Bader charge is not an oxidation state: in a salt it's usually smaller, and in an alloy it also counts how the atoms share the space.", "Our own script averages the atoms' charges, and gives any maximum of the density on a bond between two like atoms of a non-metal or metalloid to those atoms.", "Electrons between the atoms, as in an electride, count as an atom's unless the density has a maximum there."], "structure": {"cell": {"a": 7.449, "c": 3.9}, "sites": [["Ca", "2a", 0, 0, 0], ["Cu", "8i", 0.1545, 0.5852, 0], ["As", "4f", 0.2818, 0.2818, 0]], "relaxed_in": "r²SCAN", "starting_structure": "a calculated one from the Alexandria database"}, "values": {"mean_charges_e": {"Ca": 1.4, "Cu": 0.12, "As": -0.93}, "mean_basin_volumes_Å3": {"Ca": 12.8, "Cu": 13.0, "As": 21.6}}, "ground_state": {"method": "r²SCAN", "program": "our DFT code", "energy_above_hull_meV_per_atom": 0, "magnetic_order": "none"}, "run_times": {"this_property": ["Our DFT code, r²SCAN single point with Bader charges (14 atoms, 400 k-points): 57 s on 4 vCPUs (Intel Xeon)."]}}